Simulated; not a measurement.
{"fragment": "IrF2", "formula": "IrF2", "face": "IrAl(110)", "about": "Part of a network of reactions for the thermal atomic layer deposition of IrAl on itself. The slab was cut from the crystal at rev-vdW-DF2's lattice (a = 3.006 Å), and is 6.5 Å thick, with its lowest 50% of atoms held and Al and Ir outermost. In rev-vdW-DF2 it had the lowest surface energy, by only 1 to 3%, of 8 endings of 5 low-index faces that aren't polar, each in its smallest cell, at chemical potentials midway between those of the film's equilibria with its two neighbouring solids. In rev-vdW-DF2's tests of this slab with Cl, CO and an adatom, a finer k-mesh than the energies' moved an energy of adsorption by up to 0.04 eV (2.2%), a wider cell (where the site was the same) by 0.02 eV (1.0%), and more held layers by 0.08 eV (4.1%), where the percentages are of those energies' mean size.", "method": "Plane-wave PAW DFT. rev-vdW-DF2 made the structures and vibrations, from starts that learned potentials proposed, and r²SCAN+rVV10, optB88-vdW and RPBE are single points on those structures. optB88-vdW is close kin to rev-vdW-DF2, so their agreement shows little, and RPBE has no dispersion, so it binds large fragments too weakly. A star marks what is adsorbed. Each fragment is alone in its cell on a clean face, where a film that grows is crowded and rough. Energies are electronic, with no zero-point energy unless they say so. The slab is Al32Ir32, with its lowest 32 atoms held, in a cell of 1.02 nm² by 22.5 Å, with a dipole correction. Its k-mesh is 2×2 shifted for structures and 3×3 for energies, which are extrapolated from a Gaussian smearing of 0.2 eV. Each energy had a search for lower electronic states. rev-vdW-DF2's also tested for a magnet, and the other methods have spin only where it found one. Free molecules and solids were relaxed in rev-vdW-DF2 too, in cells and meshes of their own, and each method has one cutoff for them and the slab. Atoms count as bonded within 1.22 times the sum of their covalent radii plus 0.1 Å, and hollows of different stacking aren't told apart. Wavenumbers are with the slab held still, so by the reduced mass the stretch of a bond to one of its atoms is too low, by up to about half where that atom is much the lighter.", "search": "The learned potential PET-MAD relaxed 112 starts, which were made by docking it at random sites. It then tried 64 changes to the lowest. Another learned potential relaxed 144 more starts. DFT relaxed 2 of the proposed structures.", "known_errors": ["Against 9 binding energies of H, O and small molecules on Ru, Rh and Ir, derived from measurements, the mean absolute error was 0.33 eV (29% of the mean size) in rev-vdW-DF2, 0.49 (43%) in r²SCAN+rVV10, 0.33 (29%) in optB88-vdW and 0.29 (25%) in RPBE. In rev-vdW-DF2, all of them were too strong. RPBE's error is mostly that of NH₃ and two alkanes, which it binds too weakly or not at all. In rev-vdW-DF2, 7 differences between them of over 0.2 eV (0.61 on average) were 25% off, and 100% had the right sign. So rev-vdW-DF2 missed our pass mark (0.2 eV and 25%, with differences under 50% off and 85% right in sign). Trends between faces are barely tested. No measured case had a halogen, a precursor or a large ligand, or was on Mo or a compound.", "In all 26 whole reactions that were checked against tabulated enthalpies (of metal halides, carbonyls and RuO₄), all four methods put the way from the gaseous precursor to the film too far uphill, by a mean 1.6 to 1.9 eV a molecule (47% to 57% of the mean size). Their spread doesn't show this error, and how it's shared among the steps is unknown.", "A random 75 early fragments were searched again, about three times as hard and from another seed. In rev-vdW-DF2 that found a state over 0.1 eV lower (3% of a mean formation energy) in 6 of them, by at most 0.8 eV. The larger ones among them had had about 50 to 65 starts on PET-MAD, where later ones have 112."], "first_starts_that_became_something_else_on_PET-MAD": {"IrF* + F*": 52, "Ir* + 2 F*": 4}, "formation_energy_eV": {"reaction": "Ir(solid) + 2 HF(g) → IrF2* + H2(g)", "rev-vdW-DF2": 0.72, "r²SCAN+rVV10": 0.65, "optB88-vdW": 0.39, "RPBE": 1.05, "range": "0.66 eV, 94% of their mean size (0.33 eV without RPBE)", "signs": "agree"}, "in_rev-vdW-DF2": {"bonded": "Ir to 2 Al and 2 Ir; F to 1 Al (×2)", "bonds_to_the_slab_Å": {"Ir1–Ir(s)": [2.6, 2.6], "Ir1–Al(s)": [2.87, 2.87], "F2–Al(s)": [1.85], "F3–Al(s)": [1.85]}, "own_bonds_Å": {"Ir1–F2": 2.02, "Ir1–F3": 2.02}, "bader_charge_e": -1.15, "bader_charges_e": {"Ir1": 0.39, "F2": -0.77, "F3": -0.77}, "work_function_eV": {"clean": 5.22, "with_it": 5.1}, "d_band_centre_of_the_bonded_atoms_when_clean_eV": -1.69, "largest_move_of_a_slab_atom_Å": 0.29, "poses_and_their_eV_above_it_on_the_structures_mesh": [["Ir to 2 Al and 2 Ir; F to 1 Al (×2)", 0.0], ["Ir to 2 Al and 2 Ir; F to 1 Al (×2)", 0.5]], "structure_Å": "Ir1 0.00 0.00 1.99; F2 -1.65 1.17 2.08; F3 1.65 -1.17 2.08; Al(s) -1.86 1.31 0.25; Al(s) 1.86 -1.31 0.25; Ir(s) -0.82 -1.16 -0.19; Ir(s) 0.82 1.16 -0.19"}, "run_times": ["a search for a fragment's poses with the learned potential PET-MAD (67 atoms): 294 s on 16 vCPUs (AMD EPYC).", "relaxations with a learned potential, and not DFT (67 atoms): 19 s on one shared H100.", "rev-vdW-DF2 relaxation of a slab, 3 runs (64 to 67 atoms): 18 to 148 s each on 16 vCPUs (AMD EPYC, Intel Xeon).", "rev-vdW-DF2 single point on a slab, with a search for lower electronic states, 3 runs (64 to 67 atoms): 18 to 173 s each on 16 vCPUs (AMD EPYC).", "r²SCAN+rVV10 single point on a slab, with a search for lower electronic states, 2 runs (64 to 67 atoms): 67 to 294 s each on 16 vCPUs (AMD EPYC, Intel Xeon).", "optB88-vdW single point on a slab, with a search for lower electronic states, 2 runs (64 to 67 atoms): 24 to 34 s each on 16 vCPUs (AMD EPYC).", "RPBE single point on a slab, with a search for lower electronic states, 2 runs (64 to 67 atoms): 18 to 22 s each on 16 vCPUs (AMD EPYC).", "rev-vdW-DF2 force constants of an adsorbate by finite differences in the DFT code (67 atoms): 512 s on 16 vCPUs (Intel Xeon)."]}